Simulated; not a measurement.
{"property": "binding energies and charge levels of a defect pair", "host": "bixbyite In₂O₃", "formula": "In2O3", "space_group": "Ia-3", "defect": "Sn on a site of In next to an interstitial F", "symbol": "Sn_In–F_i", "method": "The defects' values and the gaps are calculated by DFT, and not measured. The main ones are the hybrid HSE06's, with PBE0's and r²SCAN's beside them where those were obtained. The program is the DFT code, a plane-wave PAW code, at 420 eV, with one mean-value k-point in each supercell. In every functional the cell is held at r²SCAN's lattice, and the host's sites and the distances between them are r²SCAN's. At each charge r²SCAN relaxed many starts in the small cell (sites, bonds made or broken, spins and random moves), and the best of those in the main cell. HSE06 then relaxed the best few at the charges that might be stable, with further starts where a carrier might settle on one atom. PBE0, whose gap is wider, relaxed HSE06's lowest states again. Charged cells have Kumagai and Oba's correction (Phys. Rev. B 89, 195205), by our own code, with the static permittivity. Band edges are the perfect crystal's in the same functional, a hybrid's from a coarse mesh plus r²SCAN's change to a fine one, and they aren't shifted to the measured gap. As a check of the size, r²SCAN's lowest structures were relaxed again in the large cell. There is no spin–orbit coupling, dispersion term or vibrational energy. Each run's spin is collinear and fixed. Open shells with no net spin were tried only on dangling bonds in a covalent crystal, or where some moments had turned over by themselves. Holes on separate anions were mostly tried only with parallel spins, so their net spin is undecided.", "known_error": "Against 60 measured levels of pairs, most of them in Si and none a deep one in an oxide, this method's HSE06 missed by 0.09 eV on average and by at most 0.42, so close levels or spins may be in the wrong order, and 14 of the 60 came out metastable or at or beyond a band's edge. Against 18 measured binding energies HSE06 missed by 0.21 eV on average and by at most 0.74, nearly always binding too strongly. Other functionals' values weren't checked against measurements. Levels in wide-gap oxides and nitrides are probably less sure, since they move with the share of exact exchange. The large cell moved about 95% of r²SCAN's levels and bindings by 0.09 eV or less, though it tends to move a layered host's further. Searching 61 defects again, with three times the random moves, found a lower state in HSE06 for 5 of them, by 0.2 to 0.5 eV, and at 7 of 183 stable charges.", "definitions": "The two parts are nearest neighbours of their kinds of site, and an interstitial lies beside its partner or on an atom beside it. A binding energy is the separate parts' energy less the pair's, so it's positive where they attract. At a fixed charge the parts share it in the cheapest way that their counted states allow, which may leave a hole (h⁺) or an electron (e⁻) to the crystal. At a given Fermi level each has its own stable charge, and electrons come and go at that level. A neutral defect is the lowest of its neutral state and its charged ones with their carriers given to the crystal, at the band's edge or self-trapped. Each charge has the lowest sites, shape and spin that were found for it, so a level may join states on unlike sites. Levels are thermodynamic. Stable charges, structures and unlabelled values are HSE06's. A level at or just beyond an edge is of a localised state, and may lie inside the real gap, above all where HSE06's is too narrow. Another functional's values are for the same charges, from its own valence band, and may lie outside its own gap. They're left out where no such state was obtained in it, or its lowest isn't counted. A state isn't counted if a carrier has over 30% of its weight spread on the far half of the atoms, so shallow, hydrogen-like levels are missing, and such a donor or acceptor shows as charged across the gap. Nor is one in which the host breaks down at an extreme charge, by joining its anions with more holes than the parts bring or by further atoms leaving their sites, though most that have a milder charge's shape do count, as do most pairs with v_O at +2. Such states weren't searched in full. A state's energy is its cell's less the perfect cell's, with its electrons exchanged at the valence band's top and no reservoir for its atoms. Its nearest atoms are in Å from its middle. An atom's moment is the spin in its share of the cell, which can be a neighbour's dangling bond's. A small v is a vacancy.", "notes_with_values_in_HSE06_unless_they_name_another_method": ["Some of these results are doubtful; see the notes after them."], "band_gap_eV": {"HSE06": 2.6, "PBE0": 3.3, "r2SCAN": 1.66}, "binding_energies": {"at_fixed_charge": [{"reaction": "Sn_In(+1) + F_i(0) → Sn_In–F_i(+1)", "binding_eV": {"HSE06": -0.13, "PBE0": -0.13, "r2SCAN": 0.15, "r2SCAN_in_the_large_cell": 0.15}}, {"reaction": "Sn_In(+1) + F_i(-1) → Sn_In–F_i(0)", "binding_eV": {"HSE06": 0.45, "PBE0": 0.45, "r2SCAN": 0.45, "r2SCAN_in_the_large_cell": 0.45}}], "by_fermi_level_in_HSE06": [{"fermi_level": "the host's own trapped hole's", "reaction": "Sn_In(+1) + F_i(+1) + e⁻ → Sn_In–F_i(+1)", "binding_eV": {"HSE06": -0.26}}, {"fermi_level": "mid-gap", "reaction": "Sn_In(+1) + F_i(-1) → Sn_In–F_i(0)", "binding_eV": {"HSE06": 0.45}}, {"fermi_level": "the conduction band's bottom", "reaction": "Sn_In(+1) + F_i(-1) → Sn_In–F_i(0)", "binding_eV": {"HSE06": 0.45}}], "between_neutral_defects_in_HSE06": {"binding_eV": {"HSE06": 2.06}, "with_their_carriers_in_the_crystal": ["Sn_In(+1)"]}}, "stable_charges_in_HSE06": [1, 0], "charge_transition_levels": [{"transition": "(+1/0)", "above_valence_band_eV": {"HSE06": 0.41, "PBE0": 0.8, "r2SCAN": -0.01, "r2SCAN_in_the_large_cell": 0.0}, "below_conduction_band_in_HSE06_eV": 2.19}], "parts_alone": {"Sn_In": {"stable_charges_in_HSE06": [1], "charge_transition_levels": []}, "F_i": {"stable_charges_in_HSE06": [1, 0, -1], "charge_transition_levels": [{"transition": "(+1/0)", "above_valence_band_eV": {"HSE06": 0.24, "PBE0": 0.61}, "below_conduction_band_in_HSE06_eV": 2.36}, {"transition": "(0/-1)", "above_valence_band_eV": {"HSE06": 0.99, "PBE0": 1.37, "r2SCAN": 0.29, "r2SCAN_in_the_large_cell": 0.3}, "below_conduction_band_in_HSE06_eV": 1.61}]}}, "states": [{"method": "HSE06", "charge": 1, "stable_for_fermi_levels_eV": [0.0, 0.41], "net_spin_μB": 1, "structure": "One Sn lies on a 6-fold site of In, with 6 O at 2.04 to 2.17 Å and 1 F at 2.65 Å. One F lies between the sites, with 2 In at 2.13 to 2.16 Å, 5 O at 2.27 to 2.75 Å and 1 Sn at 2.65 Å. Those two atoms are 2.65 Å apart. Of the host's other atoms, these have drawn apart: O–In from 2.21 to 3.14 Å. Its largest moments, in μB, are 0.86 on O.", "energy_eV": {"HSE06": -1234.551}, "of_which_Kumagai_Oba_correction_eV": 0.192, "nearest_atoms": ["Sn -0.66 1.05 -0.47", "F 0.66 -1.05 0.47", "O 0.81 1.99 0.58", "O 0.81 0.28 -1.71", "O -1.84 -0.28 -1.60", "In -0.45 -1.68 2.17", "O -1.36 2.38 -1.99", "O -1.54 -0.15 1.09", "In 2.27 -1.37 -0.93", "O -1.85 2.47 0.65", "O 1.83 -2.99 0.45", "O 3.24 -0.33 0.68", "O 0.77 -0.23 3.09", "O -1.40 -2.98 0.68", "O 0.82 -2.59 -2.05", "In 2.20 1.04 2.03"]}, {"method": "HSE06", "charge": 0, "stable_for_fermi_levels_eV": [0.41, 2.6], "net_spin_μB": 0, "structure": "One F lies between the sites, with 4 In at 2.19 to 2.55 Å and 6 O at 2.44 to 2.62 Å. One Sn lies on a 6-fold site of In, with 6 O at 2.00 to 2.10 Å. Those two atoms are 4.16 Å apart.", "energy_eV": {"HSE06": -1234.14}, "of_which_Kumagai_Oba_correction_eV": 0, "nearest_atoms": ["F 0.77 1.78 -0.76", "Sn -0.77 -1.78 0.76", "O 0.03 -0.55 -0.60", "O -1.65 -3.12 2.06", "O 0.55 -0.84 2.09", "O 0.60 -3.10 -0.12", "O -2.08 -2.67 -0.61", "O -2.13 -0.45 1.66", "In 1.79 0.51 0.71", "In -0.71 0.86 -2.12", "In 2.11 3.29 -1.75", "O 3.12 1.98 -0.12", "O 0.62 2.48 -3.10", "In -0.69 3.28 0.69", "O -1.81 1.91 -0.60", "O 0.70 1.97 1.82", "O 0.61 4.39 -0.68"], "next_state_found": {"method": "HSE06", "higher_by_eV": {"HSE06": 0.12}, "net_spin_μB": 0, "structure": "One Sn lies on a 6-fold site of In, with 6 O at 2.05 to 2.12 Å. One F lies between the sites, with 4 In at 2.19 to 2.53 Å and 6 O at 2.45 to 2.61 Å. Those two atoms are 3.75 Å apart."}}], "search": {"charges_tried": [-2, -1, 0, 1, 2], "r2SCAN_relaxations_in_the_small_cell": 306, "r2SCAN_relaxations_in_the_main_cell": 27, "HSE06_relaxations": 17}, "host_crystal": {"lattice": "relaxed in r²SCAN", "primitive_cell_Å": ["5.0785 5.0785 5.0785", "5.0785 -5.0785 -5.0785", "-5.0785 5.0785 -5.0785"], "atoms_Å": ["In 0.0000 0.0000 0.0000", "In 0.0000 5.0785 0.0000", "In 0.0000 0.0000 -5.0785", "In 5.0785 0.0000 0.0000", "In -2.1945 5.0785 -2.5393", "In 7.2731 0.0000 -2.5393", "In 2.1945 0.0000 -2.5393", "In 2.8840 5.0785 -2.5393", "In 2.5393 2.8840 0.0000", "In 2.5393 2.1945 -5.0785", "In 7.6178 2.1945 0.0000", "In -2.5393 2.8840 -5.0785", "In 0.0000 2.5393 -7.2731", "In 5.0785 2.5393 2.1945", "In 5.0785 2.5393 -2.8840", "In 0.0000 2.5393 -2.1945", "O 0.9685 1.4232 -3.7361", "O 4.1100 3.6553 -1.3424", "O -0.9685 3.6553 -3.7361", "O 6.0471 1.4232 -1.3424", "O 0.9685 8.7339 -1.3424", "O 4.1100 -3.6553 -3.7361", "O -0.9685 6.5017 -1.3424", "O 6.0471 -1.4232 -3.7361", "O 1.3424 6.0471 -3.6553", "O 3.7361 -0.9685 -1.4232", "O 1.3424 4.1100 -1.4232", "O 3.7361 0.9685 -3.6553", "O 3.7361 6.0471 3.6553", "O 1.3424 -0.9685 -8.7339", "O 3.7361 4.1100 1.4232", "O 1.3424 0.9685 -6.5017", "O 1.4232 6.4210 0.9685", "O 3.6553 -1.3424 -6.0471", "O 3.6553 6.4210 -0.9685", "O 1.4232 -1.3424 -4.1100", "O 3.6553 3.7361 -4.1100", "O 1.4232 1.3424 -0.9685", "O 1.4232 3.7361 -6.0471", "O 3.6553 1.3424 0.9685"], "static_permittivity_in_r2SCAN_xx_yy_zz": [10.5, 10.5, 10.5], "supercells": {"small": {"atoms": 80, "nearest_image_Å": 10.2}, "main": {"atoms": 160, "nearest_image_Å": 14.4, "matrix": [[-1, 1, 0], [-1, -1, -2], [-1, -2, -1]], "k_point": [-0.02, 0.52, -0.25]}, "large": {"atoms": 320, "nearest_image_Å": 17.6}}}, "notes_on_the_results": {"notes_with_values_in_HSE06_unless_they_name_another_method": ["Sn_In–F_i(+1) was, in HSE06, 0.28 eV lower with its parts further apart, which isn't counted.", "F_i(+1) is metastable: in r²SCAN the same atoms are 1.06 eV lower as another defect, which isn't counted and wasn't itself searched. There: One O lies between the sites, with 1 O at 1.49 Å and 2 In at 2.11 to 2.16 Å. One F lies on a 4-fold site of O, with 4 In at 2.28 to 2.37 Å and 6 O at 2.54 to 2.93 Å. Those two atoms are 2.54 Å apart. Of the host's other atoms, these have drawn apart: O–In from 2.21 to 2.96 Å.", "In r²SCAN, at some Fermi levels, the atoms of F_i are lower as another defect of charge +1, which isn't counted. There: One O lies between the sites, with 1 O at 1.49 Å and 2 In at 2.11 to 2.16 Å. One F lies on a 4-fold site of O, with 4 In at 2.28 to 2.37 Å and 6 O at 2.54 to 2.93 Å. Those two atoms are 2.54 Å apart. Of the host's other atoms, these have drawn apart: O–In from 2.21 to 2.96 Å.", "In HSE06 the host traps a hole by itself, 0.11 eV from the band's edge, so a further one that a defect holds no more than 0.05 eV deeper isn't counted."]}, "run_times": ["search of many r²SCAN relaxations, four at a time, in the small cell, 9 runs (80 to 81 atoms): 448 to 3,127 s each on 16 vCPUs (AMD EPYC).", "r²SCAN relaxation, in the main cell, 28 runs: 64 to 612 s each on 8 vCPUs (AMD EPYC, Intel Xeon).", "HSE06 band edges, in the primitive cell (40 atoms): 15 s on 32 vCPUs (AMD EPYC).", "r²SCAN band edges, in the primitive cell, 2 runs (40 atoms): 7 to 12 s each on 32 vCPUs (AMD EPYC).", "HSE06 relaxation, in the main cell, 18 runs: 6 to 43 s each on one H100.", "r²SCAN relaxation, in the large cell: 54 s on 32 vCPUs (AMD EPYC).", "r²SCAN relaxation, in the large cell, 3 runs: 6 to 12 s each on one H100.", "PBE0 relaxation, in the main cell, 4 runs: 7 to 14 s each on one H100.", "PBE0 band edges, in the primitive cell (40 atoms): 12 s on 32 vCPUs (AMD EPYC)."]}